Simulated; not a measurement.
{"formula": "Sc6Sn2B", "space_group": "Fm-3m", "property": "relaxed structure and formation energy", "method": {"name": "r²SCAN", "program": "dft", "known_error": "On alloys and other crystals with few anions or none in our tests, it missed measured formation enthalpies by 0.05 eV per atom and volumes by 1.5% on average. Its competing phases and elements may have used one too. Put on one zero, their energies agreed within 0.13 meV per atom in nine of ten, but about one magnetic run in fifty ended in another state."}, "notes": ["A learned potential took the relaxation's first steps, and DFT finished it. No distortion of lower symmetry was looked for, except any that an order of spins or orbitals brings, so the crystal may be unstable against one.", "The values with spin–orbit coupling rest on a further run, with no atom moved and the spins started along c. All the others leave it out.", "The hull is built from a list of measured and predicted phases of these elements, in the same method. Most of those were relaxed by a learned potential and then loosely by DFT, which in a few left the potential's cell as it was.", "In our tests the cohesive energies of 22 transition metals missed by 0.4 eV per atom on average, and a compound carries its elements' errors in proportion.", "The states at the Fermi level are averaged over about 0.1 eV.", "Our list of phases has no other structure of this formula, so none was compared.", "r²SCAN puts grey tin, the reference for Sn, about 0.1 eV per atom too far below white tin, the metal (against the real difference in Mehl et al., arXiv:2010.07168). So a metal's formation energy can be about 0.1 eV too high for each Sn atom, as our fit to measured intermetallics also finds, with a wide scatter. That changes its energy above the hull only where elemental Sn is a competing phase."], "caution": "Some of these results are doubtful; see the notes after them.", "structure": {"cell": {"a": 9.167}, "sites": [["Sc", "24e", 0.2493, 0, 0], ["Sn", "8c", 0.25, 0.25, 0.25], ["B", "4a", 0, 0, 0]], "relaxed_in": "r²SCAN", "before_relaxation": {"source": "a calculated one from the Alexandria database", "space_group": "Fm-3m", "cell": {"a": 9.178}, "sites": [["Sc", "24e", 0.249, 0, 0], ["Sn", "8c", 0.25, 0.25, 0.25], ["B", "4a", 0, 0, 0]]}}, "values": {"formation_energy_eV_per_atom": -0.593, "energy_above_hull_meV_per_atom": 15, "cohesive_energy_eV_per_atom": 4.69, "band_gap_eV": 0.0, "states_at_fermi_level_per_eV_per_atom": 0.61, "unenhanced_sommerfeld_coefficient_mJ_per_K2_per_mol_of_atoms": 1.43, "density_g_per_cm3": 4.47, "volume_Å3_per_atom": 21.4, "magnetic_order": "ferromagnetic", "kind_of_order_is_decided_in_this_method": true, "net_moment_μB_per_formula_unit": 2.27, "formation_energy_with_spin_orbit_eV_per_atom": -0.593, "band_gap_with_spin_orbit_eV": 0.0, "states_at_fermi_level_with_spin_orbit_per_eV_per_atom": 0.61, "dimensions_of_bonding": 3, "is_polar": false, "nearest_neighbours_Å": {"Sc–B": 2.29, "Sc–Sn": 3.24}, "neighbours": {"Sc": "1 B at 2.29 Å, 8 Sc (4 at 3.23 and 4 at 3.25 Å) and 4 Sn at 3.24 Å", "Sn": "12 Sc at 3.24 Å [cuboctahedron]", "B": "6 Sc at 2.29 Å [BSc₆ octahedron]"}, "lowest_mixture_of_other_formulas": [{"formula": "Sc3SnB", "space_group": "Pm-3m", "share_of_atoms": 0.556, "formation_energy_eV_per_atom": -0.688, "structure_is_from": "the Materials Project"}, {"formula": "Sc3Sn", "space_group": "P6_3/mmc", "share_of_atoms": 0.444, "formation_energy_eV_per_atom": -0.509, "structure_is_from": "the Materials Project"}], "energy_above_that_mixture_meV_per_atom": 15}, "notes_on_the_results": {"notes": ["The formation energy is relative to hcp Sc (ferromagnetic in r²SCAN, unlike the real metal; the moments lower that metal by about 40 meV per Sc atom), grey Sn and α-rhombohedral B.", "The relaxed crystal is itself among the listed phases, one from Alexandria.", "DFT often gives a metal weak moments that the real one lacks, so this one's may not be real."]}, "run_times": {"relaxation_and_ground_state": ["The learned potential PET-MAD, first guess at the structure, which DFT may not use (9 atoms): 24 s on 4 vCPUs (Intel Xeon).", "r²SCAN single point, 7 runs (9 atoms): from 8 s (6×6×6 k-mesh, light settings) to 52 s (6×6×6 k-mesh, spin-polarised, light settings) on 4 vCPUs (AMD EPYC), summing to 2.3 min.", "r²SCAN single point, 6 runs (18 atoms, 108 k-points, spin-polarised, light settings): 10 to 19 s each on 16 vCPUs (AMD EPYC), summing to 82 s.", "r²SCAN relaxation (9 atoms, 6×6×6 k-mesh, spin-polarised, 5 steps): 9 s on 16 vCPUs (AMD EPYC).", "r²SCAN relaxation (9 atoms, 6×6×6 k-mesh, 4 steps): 12 s on 4 vCPUs (AMD EPYC).", "r²SCAN single point with band energies (9 atoms, 8×8×8 k-mesh, bands at 51 k-points, spin-polarised): 12 s on 16 vCPUs (AMD EPYC).", "r²SCAN single point with density of states (9 atoms, 5×5×5 k-mesh, 10×10×10 k-mesh for the density of states, spin-polarised): 18 s on 4 vCPUs (AMD EPYC).", "r²SCAN+SOC single point with density of states (9 atoms, 5×5×5 k-mesh, 10×10×10 k-mesh for the density of states): 66 s on 16 vCPUs (AMD EPYC).", "Together these used 58 vCPU-minutes."]}}